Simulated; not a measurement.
{"title": "C (adatom) + Si (top layer) → C (top layer) + Si (adatom), on Si(001)-2×1, strained by −3.0% in its plane, with its path", "sort": "an adatom's exchange into the top layer", "process": "epitaxy on Si from the vapour, or its doping, pretreatment or contamination", "equation": "C (adatom) + Si (top layer) → C (top layer) + Si (adatom)", "surface": "Si(001)-2×1, strained by −3.0% in its plane: rows of dimers, eight to a cell. It is clean. Before the step it holds one adatom, in the lowest place that was found outside the top layer. The displaced atom ends wherever the lowest path that was found leaves it, which needn't be its own lowest place.", "series": [{"series": "an adatom's exchange into the top layer, as the strain changes (dopant: C; crystal: Si; face: (001)-2×1; cover: none)", "what_changes": "the strain", "here": "strained by −3.0% in its plane"}, {"series": "an adatom's exchange into the top layer, as the dopant changes (crystal: Si; face: (001)-2×1; cover: none; strain: strained by −3.0% in its plane)", "what_changes": "the dopant", "here": "C"}], "method": {"slab": "The slab has 7 atomic layers, and was built, before its strain, at the bulk's r²SCAN+rVV10 lattice constants. Its lowest two layers are held, as is the underside's ending of H. The top's reconstruction and cover were chosen, and weren't tested against others. For this record DFT relaxed all but the 64 held atoms of the slab's 145 (Si₁₁₂CH₃₂), in a periodic cell of 14.91 by 14.91 Å at 90° (2.22 nm²) that is 25 Å high.", "dft": "Plane-wave PAW DFT in our DFT code, with a cutoff of 510 eV (around which the plane waves fade out), the single k-point (0.25, 0.25), Gaussian smearing of 0.02 eV and a dipole correction. Structures were converged on r²SCAN+rVV10's own forces, to 0.03 eV/Å unless a doubt says otherwise, by our optimiser, in which a learned potential only chooses the next point. Each energy is then a single point with a search for lower electronic states, magnetic ones included. The values in HSE06-D3(BJ), rev-vdW-DF2 and RPBE are such single points on r²SCAN+rVV10's structures, and not those methods' own minima or saddles. RPBE has no dispersion term, so can put a state that dispersion binds, as it does a large adsorbed molecule, far too high.", "search": "Paths were searched with the potential PET-MAD (PET-MAD-S 1.6, learned from r²SCAN without spin), with D3(BJ) added. It relaxed 32 chains of images to 8 given ends, and found 28 paths, repeats included. 7 of the lowest paths were then tried in DFT. The record gives one that runs downhill from the gas if there is one, and otherwise the lowest, preferring those without side reactions. Each saddle has a negative curvature in DFT, and was followed down on both sides. A lower path, or another reaction altogether, may exist.", "zero_point_terms": "They are harmonic, from the vibrations of 6 atoms at and around the reacting bonds, with all the others held. Each is for r²SCAN+rVV10's own states, and needn't suit a method whose value is between others.", "warnings": "The optimiser's points go through the program's interface for dynamics, which can warn of a trajectory's energy whenever the search jumps to an unrelated structure. A real change of electronic state at a given structure shows against its single point, and is then listed as a doubt."}, "known_errors": ["This sort of step hasn't been checked against measurements. Where 17 of our saddles' energies from the gas were set against experiments, mostly for small molecules on silicon and metals, r²SCAN+rVV10 was off by 0.38 eV on average (70% of their mean size), and too low in 16. On the same structures the error was 0.30 eV (55%) in rev-vdW-DF2, 0.28 eV (51%) in RPBE.", "In 94 random steps of this kind, a second search with two to four times the tries found a path more than 0.1 eV lower, or one with no barrier, in 6, where barriers averaged 1.0 eV. Six slower ones hadn't ended, and neither search can find a mechanism that wasn't among its routes.", "On our structures, mostly of non-metals, VASP's single points repeated 133 of r²SCAN+rVV10's barriers to 0.008 eV on average (1% of their mean size), and 159 reaction energies to 0.012 eV (1%). A finer k-mesh moved such values by under 0.01 eV on average (under 1%), and by 0.17 eV at most.", "Energies are electronic ones, extrapolated to no smearing, with no zero-point, thermal or entropy terms and no spin–orbit coupling. They hold for this slab and coverage, and the slab's size wasn't varied for this case."], "doubts": ["Some of these results are doubtful; see the notes after them."], "reacting_bonds": {"site_and_mechanism": "the C adatom takes a top Si atom's place, and pushes it out onto the surface"}, "outcome": "Two saddles were found on the path.", "values": [{"quantity": "barrier", "definition": "The energy of saddle 1 less that of the surface before the step. It's the path's largest rise from a minimum to a later saddle.", "eV": {"r²SCAN+rVV10": 1.12, "HSE06-D3(BJ)": 1.09, "rev-vdW-DF2": 0.99, "RPBE": 0.98}, "agreement": "The slab's 3 methods with dispersion span 0.13 eV, or 12% of r²SCAN+rVV10's value.", "zero_point_term_to_add_eV": {"r²SCAN+rVV10": -0.04}}, {"quantity": "reverse barrier", "definition": "The energy of saddle 1 less that of the path's end. It's the largest such rise on the way back from the path's end.", "eV": {"r²SCAN+rVV10": 1.62, "HSE06-D3(BJ)": 1.7, "rev-vdW-DF2": 1.55, "RPBE": 1.5}, "agreement": "The slab's 3 methods with dispersion span 0.15 eV, or 9% of r²SCAN+rVV10's value.", "zero_point_term_to_add_eV": {"r²SCAN+rVV10": -0.03}}, {"quantity": "reaction energy", "definition": "The energy of the path's end less that of the surface before the step. It's negative where the step releases energy. The product is the minimum in which this path ends, and may not be the lowest.", "eV": {"r²SCAN+rVV10": -0.5, "HSE06-D3(BJ)": -0.61, "rev-vdW-DF2": -0.56, "RPBE": -0.53}, "agreement": "The slab's 3 methods with dispersion agree on the sign, and span 0.11 eV, or 22% of r²SCAN+rVV10's value. RPBE, without dispersion, has the same sign as r²SCAN+rVV10.", "zero_point_term_to_add_eV": {"r²SCAN+rVV10": -0.01}}, {"quantity": "reaction energy to the lowest product found", "definition": "The same equation's energy, to the lowest product found, which DFT relaxed from a like state that this or another case had reached on the same face. This case's series take this value. In it Si11 is bonded to Si12, Si28 and Si16; C145 is bonded to Si27, Si23 and Si12.", "eV": {"r²SCAN+rVV10": -0.74, "HSE06-D3(BJ)": -0.74, "rev-vdW-DF2": -0.68, "RPBE": -0.66}, "agreement": "The slab's 3 methods with dispersion agree on the sign, and span 0.06 eV, or 8% of r²SCAN+rVV10's value. RPBE, without dispersion, has the same sign as r²SCAN+rVV10."}], "rate_constants": {"about": "log₁₀ of rates in s⁻¹ over one saddle at one site, by harmonic transition-state theory. Each takes its method's energies, and r²SCAN+rVV10's quantum vibrations of the atoms that the zero-point terms cover, with those under 50 cm⁻¹ raised to that. The spread is that of the methods with dispersion. It isn't the whole error, since tunnelling, other paths, anharmonic motion and the other atoms' entropy are left out. None is given where a barrier is too low for the theory, or from a molecule that the method binds by under 3kT. They haven't been checked against measurements, and aren't rates of growth or etching.", "tables": [{"of": "From the surface before the step over saddle 1.", "rates": [{"celsius": 400, "log10_per_second": {"r²SCAN+rVV10": 4.8, "HSE06-D3(BJ)": 5.1, "rev-vdW-DF2": 5.8, "RPBE": 5.9}, "spread_in_decades": 1.0}, {"celsius": 600, "log10_per_second": {"r²SCAN+rVV10": 6.7, "HSE06-D3(BJ)": 6.9, "rev-vdW-DF2": 7.5, "RPBE": 7.6}, "spread_in_decades": 0.8}, {"celsius": 800, "log10_per_second": {"r²SCAN+rVV10": 7.9, "HSE06-D3(BJ)": 8.1, "rev-vdW-DF2": 8.5, "RPBE": 8.6}, "spread_in_decades": 0.6}, {"celsius": 1000, "log10_per_second": {"r²SCAN+rVV10": 8.7, "HSE06-D3(BJ)": 8.9, "rev-vdW-DF2": 9.3, "RPBE": 9.3}, "spread_in_decades": 0.6}]}, {"of": "Backwards from the path's end over saddle 1.", "rates": [{"celsius": 400, "log10_per_second": {"r²SCAN+rVV10": 1.0, "HSE06-D3(BJ)": 0.4, "rev-vdW-DF2": 1.6, "RPBE": 1.9}, "spread_in_decades": 1.2}, {"celsius": 600, "log10_per_second": {"r²SCAN+rVV10": 3.8, "HSE06-D3(BJ)": 3.4, "rev-vdW-DF2": 4.2, "RPBE": 4.5}, "spread_in_decades": 0.8}, {"celsius": 800, "log10_per_second": {"r²SCAN+rVV10": 5.5, "HSE06-D3(BJ)": 5.2, "rev-vdW-DF2": 5.9, "RPBE": 6.1}, "spread_in_decades": 0.7}, {"celsius": 1000, "log10_per_second": {"r²SCAN+rVV10": 6.7, "HSE06-D3(BJ)": 6.4, "rev-vdW-DF2": 7.0, "RPBE": 7.2}, "spread_in_decades": 0.6}]}]}, "notes": ["HSE06-D3(BJ)'s values are less sure, since the program warned of the surface before the step, saddle 1, intermediate 1, saddle 2 and the path's end (dispersion reference change)."], "states": {"about": "All of these are r²SCAN+rVV10's, unless a key names another method. An atom's number is its place in the cell, and a bonded neighbour is any atom within about 1.3 times the sum of the covalent radii, which at a saddle can be a mere contact. Energies count from the surface before the step, with any arriving gas far away. An imaginary wavenumber is from DFT's curvature along a direction that the optimiser's model gave, so its size is a lower limit. Bader's charges are left out where their basins were doubtful, and on a slab with covalent bonds between like atoms, where their signs can mislead. Löwdin's are on another scale, and are too positive by the electrons that their orbitals miss, as their mean shows. A slab's gap and edges are those of the whole thin slab at its k-points, surface states and underside included, so they aren't the material's own. Those points omit Γ, so they can overstate even the slab's gap, and serve only to compare states. The dipole is the whole cell's, and is positive where its positive end is on top.", "in_order": [{"state": "the surface before the step", "is": "a minimum", "energy_eV": 0.0, "bonded_neighbours_Å": {"C145": "Si11 1.79, Si7 1.81, Si23 1.83", "Si11": "C145 1.79, Si12 2.40, Si27 2.43, Si23 2.51"}, "loewdin_charges_e": {"C145": -0.84, "Si11": 0.49, "mean of all atoms": 0.04}, "gap_eV": {"r²SCAN+rVV10": 0.65, "HSE06-D3(BJ)": 1.02}, "band_edges_from_the_vacuum_eV": {"r²SCAN+rVV10": {"highest_filled": -5.3, "lowest_empty": -4.65}, "HSE06-D3(BJ)": {"highest_filled": -5.47, "lowest_empty": -4.45}}, "dipole_e_Å": -0.27}, {"state": "the path's start", "is": "a minimum", "energy_eV": 0.0}, {"state": "saddle 1", "is": "a saddle", "energy_eV": 1.12, "imaginary_wavenumber_per_cm": 139, "bonded_neighbours_Å": {"C145": "Si11 1.74, Si23 1.81", "Si11": "C145 1.74, Si12 2.32, Si27 2.41"}, "loewdin_charges_e": {"C145": -0.63, "Si11": 0.54, "mean of all atoms": 0.04}, "gap_eV": {"r²SCAN+rVV10": 0.84, "HSE06-D3(BJ)": 1.24}, "dipole_e_Å": -0.33, "other_bonds_since_the_reactants": "Si7–C145 parted"}, {"state": "intermediate 1", "is": "a minimum", "energy_eV": -0.14, "bonded_neighbours_Å": {"C145": "Si11 1.73, Si27 1.87, Si23 1.87", "Si11": "C145 1.73, Si12 2.23, Si28 2.77, Si24 2.77"}, "loewdin_charges_e": {"C145": -0.9, "Si11": 0.64, "mean of all atoms": 0.04}, "gap_eV": {"r²SCAN+rVV10": 0.67, "HSE06-D3(BJ)": 1.05}, "dipole_e_Å": -0.22, "other_bonds_since_the_reactants": "Si11–Si28 and Si27–C145 formed, and Si7–C145 parted"}, {"state": "saddle 2", "is": "a saddle", "energy_eV": -0.05, "imaginary_wavenumber_per_cm": 73, "bonded_neighbours_Å": {"C145": "Si11 1.74, Si23 1.86, Si27 1.87", "Si11": "C145 1.74, Si12 2.36"}, "loewdin_charges_e": {"C145": -0.83, "Si11": 0.56, "mean of all atoms": 0.04}, "gap_eV": {"r²SCAN+rVV10": 0.77, "HSE06-D3(BJ)": 1.14}, "dipole_e_Å": -0.25, "other_bonds_since_the_reactants": "Si27–C145 formed, and Si7–C145 and Si11–Si23 parted"}, {"state": "the path's end", "is": "a minimum", "energy_eV": -0.5, "bonded_neighbours_Å": {"C145": "Si23 1.90, Si27 1.90, Si11 1.91, Si12 1.98", "Si11": "C145 1.91, Si12 2.39"}, "loewdin_charges_e": {"C145": -0.86, "Si11": 0.36, "mean of all atoms": 0.04}, "gap_eV": {"r²SCAN+rVV10": 0.57, "HSE06-D3(BJ)": 0.96}, "dipole_e_Å": -0.25, "other_bonds_since_the_reactants": "Si12–C145 and Si27–C145 formed, and Si7–C145 and Si11–Si23 parted"}]}, "structures": {"about": "Positions in Å of the reacting groups and the atoms that hold them, with the vacuum along +z. The slab is periodic in its plane, so two bonded atoms may be printed a cell apart. The minima and saddles are r²SCAN+rVV10's.", "the path's start": "Si7 8.28 3.97 15.43; Si11 8.48 7.24 15.23; Si12 10.82 7.54 15.62; Si23 7.48 5.56 13.66; Si27 7.58 9.18 14.07; C145 7.66 5.67 15.47", "saddle 1": "Si7 7.94 3.83 15.52; Si11 8.79 7.63 15.23; Si12 11.08 7.62 15.61; Si23 7.44 5.50 13.86; Si27 7.66 9.36 14.00; C145 7.36 6.63 15.28", "saddle 2": "Si7 7.99 3.89 15.41; Si11 9.08 7.79 15.82; Si12 11.42 7.55 15.62; Si23 7.53 5.75 13.96; Si27 7.54 9.13 13.87; C145 7.85 7.45 14.63", "the path's end": "Si7 7.93 3.90 15.43; Si11 8.19 8.12 16.46; Si12 10.05 7.56 15.07; Si23 7.63 5.79 13.95; Si27 7.65 9.12 13.81; C145 8.11 7.48 14.66"}, "notes_on_the_results": {"doubts": ["The program warned of the lowest product in HSE06-D3(BJ) (dispersion reference change)."]}, "run_times": ["relaxations with the learned potential PET-MAD and D3(BJ), 5 runs (145 atoms): 72 to 352 s each on 8 vCPUs (AMD EPYC).", "r²SCAN+rVV10 relaxation in our DFT code, with the learned potential PET-MAD choosing the steps, 7 runs (145 atoms): 49 to 131 s each on 16 vCPUs (AMD EPYC).", "r²SCAN+rVV10 single point in our DFT code, with a search for lower electronic states, 12 runs (145 atoms): 107 to 206 s each on 16 vCPUs (AMD EPYC).", "search for the step's paths with the learned potential PET-MAD and D3(BJ) (145 atoms): 7,247 s on 16 vCPUs (AMD EPYC).", "r²SCAN+rVV10 search for saddles and their ends in our DFT code, with the learned potential PET-MAD choosing the steps (145 atoms): 2,747 s on 16 vCPUs (AMD EPYC).", "rev-vdW-DF2 single point in our DFT code, with a search for lower electronic states, 2 runs (145 atoms): 66 to 96 s each on 16 vCPUs (AMD EPYC).", "RPBE single point in our DFT code, with a search for lower electronic states, 2 runs (145 atoms): 45 to 69 s each on 16 vCPUs (AMD EPYC).", "HSE06-D3(BJ) single point in our DFT code, with a search for lower electronic states (145 atoms): 22 s on one H100.", "HSE06-D3(BJ) single point in our DFT code, with a search for lower electronic states (145 atoms): 22 s on one H200.", "rev-vdW-DF2 single points on 4 structures in our DFT code, with a search for lower electronic states (145 atoms): 299 s on 16 vCPUs (AMD EPYC).", "RPBE single points on 4 structures in our DFT code, with a search for lower electronic states (145 atoms): 291 s on 16 vCPUs (AMD EPYC).", "HSE06-D3(BJ) single points on 4 structures in our DFT code, with a search for lower electronic states (145 atoms): 72 s on one H200.", "r²SCAN+rVV10 force constants by finite differences in our DFT code, 5 runs (145 atoms): 402 to 497 s each on 16 vCPUs (AMD EPYC)."]}